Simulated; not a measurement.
{"formula": "SiSe2", "space_group": "P2_1/c", "property": "a calculation that gave no result", "of": {"calculation": "a search for hops in a learned potential", "settings": {"ion": "Se", "by": "interstitial"}}, "method": {"name": "a search for hops in a learned potential, for the crystal as relaxed in r²SCAN+rVV10", "program": "UPET 0.3.1, and the DFT code"}, "notes": ["The remaining notes are on the crystal's structure and ground state.", "The gap in r²SCAN+rVV10 is typically 20 to 30% too narrow, by our tests."], "structure": {"cell": {"a": 6.302, "b": 16.984, "c": 6.173, "beta": 100.23}, "sites": [["Si", "4e", 0.1231, 0.0644, 0.1221], ["Si", "4e", 0.3649, 0.1951, 0.3578], ["Se", "4e", 0.0084, 0.0488, 0.7524], ["Se", "4e", -0.0024, 0.6809, 0.2584], ["Se", "4e", 0.4929, 0.1918, 0.7288], ["Se", "4e", 0.4856, 0.0778, 0.2434]], "relaxed_in": "r²SCAN+rVV10", "starting_structure": "a calculated one from the Materials Cloud three-dimensional crystals database, as copied in the data set Massive Atomic Diversity"}, "ground_state": {"method": "r²SCAN+rVV10", "program": "dft", "energy_above_hull_meV_per_atom": 0, "magnetic_order": "none"}, "notes_on_the_results": {"notes": ["No barrier is given for interstitial Se, since the search in the learned potential failed to reach the saddle of a hop that may decide the barrier, and a second search, in PET-OMat, gave no sound path either. So DFT had no sound path to calculate. The search ran in the learned potential PET-MAD, in a supercell of 48 atoms that repeats every 8.0 Å, with the crystal's lattice held. The interstitial and its saddles were then relaxed again in a cell of 288 atoms (20.9 Å), whose energies are given. The potential has no notion of charge. The interstitial can rest in several forms. Form A is a pair of Se atoms 2.32 Å apart that share one Se2 site. Form B, which is 0.13 eV lower, is a pair of Se atoms 2.37 Å apart that share one Se2 site. Form C, which is 0.05 eV lower, is a pair of Se atoms 2.31 Å apart that share one Se4 site. Form D, which is 0.05 eV higher, is a pair of Se atoms 2.33 Å apart that share one Se1 site. Form E, which is 0.05 eV lower, is a pair of Se atoms 2.36 Å apart that share one Se1 site. Form G, which is 0.37 eV higher, is a pair of Se atoms 2.30 Å apart that share one Se3 site. Form H, which is 0.70 eV higher, is a pair of Se atoms 3.08 Å apart that share one Se2 site. Form I, which is 0.74 eV higher, is at (0.50, 0.00, 0.50), with 4 Si at 3.30 to 3.67 Å, 2 Se at 2.49 to 2.61 Å and 2 more Se at 3.22 Å. Form J, which is 0.79 eV higher, is at (0.73, 0.37, 0.25), with 3 Si at 3.30 to 3.60 Å, 2 Se at 2.40 to 2.74 Å and 2 more Se at 3.09 to 3.25 Å. Form F is 0.26 eV higher. Energies are counted from the interstitial's lowest form. The interstitial's lowest hops are one from form G to form H, in which 3 atoms move, but not in step, by 2.21, 1.41 and 1.24 Å, with its saddle at 0.84 eV; one from form E to form J, in which 2 atoms move together, by 1.79 and 0.93 Å, at 1.01 eV; one from form D to form J, in which 2 atoms move together, by 1.26 and 1.08 Å, at 1.03 eV; one from form C to form I, in which 2 atoms move together, by 1.04 and 1.04 Å, at 1.05 eV; one from form H to form J, in which 2 atoms move together, by 2.15 and 1.72 Å, at 1.06 eV. Of 66 candidate hops, 17 were followed to a saddle. The search dropped 8 of the 66 beforehand, for lying over about 5 eV halfway or for sliding to another resting place. As the potential relaxes them, without DFT, the hops that it followed to a saddle cross the crystal along [101] at 1.32 eV, which is at best an upper limit. That figure doesn't count as a value. Halfway along, and roughly relaxed by the potential in the smaller cell, 3 hops whose saddles weren't reached lie at 0.25 eV (though its saddle is probably over 0.29), 0.25 eV (though its saddle is probably over 0.29) and 1.07 eV. The search broke down there, so that is no result. The search was then repeated with PET-OMat as the potential. As the potential relaxes them, without DFT, the hops that it followed to a saddle cross the crystal along [101] at 1.17 eV, which is at best an upper limit. That figure doesn't count as a value. Halfway along, and roughly relaxed by the potential in the smaller cell, 3 hops whose saddles weren't reached lie at 0.22 eV (though its saddle is probably over 0.28), 0.23 eV (though its saddle is probably over 0.28) and 0.57 eV. The search broke down there, so that is no result. Every barrier, place, length and energy here, but the perfect crystal's, comes from structures that the learned potential relaxed and DFT didn't. Fixed settings of the search for hops, unless a run says otherwise: BFGS relaxes the defect's forms to 0.015 eV/Å or for 150 steps, whichever comes first. Each hop is first relaxed halfway along, in up to 5 of the roomiest ways past the atoms in between. Only hops that may bear on a barrier, and a few more, get a band, by one of those ways. Another way gets one only if its middle lies below that band's top, so a lower way can be missed. A band starts with 5 to 9 images between its ends, and has springs of 1 eV/Å² and the improved tangent. FIRE moves it to 0.3 eV/Å or for 25 steps, and then, with its top image climbing and looser limits for the others, to 0.04 eV/Å or for 80 steps. A band that passes a resting place is split there. A top image that hasn't settled is then moved on its own, by BFGS. A hop is given up if its ends relax to other places, if over 0.12 eV/Å is left on its top image, or if an atom jumps over 2.2 Å between images. In a larger cell BFGS relaxes each form and saddle to 0.01 eV/Å or for 110 steps, with a saddle kept from moving along its unstable mode, or along its band if none is found. It counts as lost there if its fastest atom's distance to one of its 4 nearest neighbours changes by over 0.3 Å. Any band still running 120 minutes into the search is stopped, and so is any relaxation at 180 minutes. Fixed settings of the denser bands in PET-MAD: up to 12 hops that still have no saddle, and may decide the easiest path or the barrier that was asked for, get such bands from two starts, and keep the lower. Those have 7 to 35 images between their ends, whatever number the run has set, and springs of 5 eV/Å². FIRE moves them whole for up to 250 steps, and only then do their top images climb, by BFGS. They are given up 220 minutes into the search, and in this potential the search's other two limits on time are 180 minutes longer than usual. Within one search, any second potential only recalculates the energies, with no atom moved, and its figures aren't given here."]}, "run_times": {"this_calculation": ["The learned potential PET-MAD, relaxations and nudged elastic bands for an interstitial's hops, then single points of the smaller cell in PET-OMat (49 atoms, at least 17 paths, minima and saddles relaxed again with 289 atoms): 81 min on 16 vCPUs (Intel Xeon).", "The learned potential PET-OMat, relaxations and nudged elastic bands for an interstitial's hops, then single points of the smaller cell in PET-MAD (49 atoms, at least 20 paths, minima and saddles relaxed again with 289 atoms): 2.4 h on 16 vCPUs (AMD EPYC).", "Together these used 60 vCPU-hours."]}}